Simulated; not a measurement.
{"formula": "La2Pd4InSn", "space_group": "P-3m1", "property": "Bader charges", "method": {"name": "r²SCAN, with Bader's analysis of the density", "program": "our DFT code", "known_error": "In our tests on over 100 crystals, our DFT code's and VASP's mean charges of an element differed by 0.01 e in the median, and by about 0.3 e at most, in perchlorates, where our DFT code's match a calculation with all the electrons."}, "notes": ["Sites are numbered by element in the order of the structure's list, and are given only where an element's atoms differ by 0.05 e or more.", "A Bader charge is not an oxidation state: in a salt it's usually smaller, and in an alloy it also counts how the atoms share the space.", "Our own script averages the atoms' charges, and gives any maximum of the density on a bond between two like atoms of a non-metal or metalloid to those atoms.", "Electrons between the atoms, as in an electride, count as an atom's unless the density has a maximum there.", "The values leave out spin–orbit coupling."], "values": {"mean_charges_e": {"La": 1.56, "Pd": -0.85, "In": 0.27, "Sn": 0.02}, "charges_of_unlike_sites_e": {"Pd1": -0.83, "Pd2": -0.88}, "mean_basin_volumes_Å3": {"La": 21.7, "Pd": 22.0, "In": 21.4, "Sn": 24.2}}, "structure": {"cell": {"a": 4.664, "c": 9.384}, "sites": [["La", "2d", "1/3", "2/3", 0.251], ["Pd", "2d", "1/3", "2/3", 0.5775], ["Pd", "2d", "1/3", "2/3", 0.9257], ["In", "1a", 0, 0, 0], ["Sn", "1b", 0, 0, 0.5]], "relaxed_in": "r²SCAN", "starting_structure": "a calculated one from the Open Quantum Materials Database"}, "ground_state": {"method": "r²SCAN", "program": "our DFT code", "energy_above_hull_meV_per_atom": 16, "magnetic_order": "none"}, "run_times": {"this_property": ["Our DFT code, r²SCAN single point with Bader charges (8 atoms, 576 k-points): 24 s on 4 vCPUs (AMD EPYC)."]}}